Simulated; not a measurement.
{"formula": "LaUO2Cl2", "space_group": "P4mm", "property": "band gap", "method": {"name": "HSE06, without phonons or spin–orbit coupling", "program": "dft", "known_error": "We have no test on such magnets, and in our tests on four magnetic dioxides of actinides HSE06 missed the measured gap by 0.3 eV on average."}, "notes": ["Whether the gap is direct is judged in the zone of the magnetic cell, which is twice as large as the crystal's primitive cell and folds its bands.", "Spin–orbit coupling, which is left out, splits a partly filled f shell, and may change this gap markedly.", "The remaining notes are on the crystal's structure and ground state.", "The ground state's moments on uranium are the spins alone, without the orbital moments that spin–orbit coupling brings. The real moments on uranium, and their order, may be quite different, or they may vanish.", "r²SCAN+U can choose the wrong magnetic order, or give one to a crystal that really has none."], "structure": {"cell": {"a": 4.082, "c": 6.929}, "sites": [["La", "1a", 0, 0, 0], ["U", "1b", 0.5, 0.5, 0.3555], ["O", "2c", 0.5, 0, 0.18], ["Cl", "1a", 0, 0, 0.5461], ["Cl", "1b", 0.5, 0.5, 0.8105]], "relaxed_in": "r²SCAN+U (U = 1 eV on uranium)", "starting_structure": "a calculated one from the Open Quantum Materials Database"}, "values": {"band_gap_eV": 2.04, "gap_type": "indirect", "least_direct_gap_eV": 2.32, "band_gap_with_spin_orbit_eV": null, "sizes_of_the_largest_moments_within_atomic_spheres_μB": {"U": 2.39}}, "ground_state": {"method": "r²SCAN+U", "program": "dft", "energy_above_hull_meV_per_atom": 0, "band_gap_eV": 1.13, "band_gap_with_spin_orbit_eV": 0.98, "magnetic_order": "antiferromagnetic"}, "notes_on_the_results": {"notes": ["HSE06 with spin–orbit coupling isn't set up here for magnets. The change that the coupling makes in r²SCAN+U would leave a gap of 1.89 eV, but what it does to this partly filled shell there needn't hold in HSE06."]}, "run_times": {"this_property": ["HSE06 single point with band energies, 2 runs (12 atoms, 32 k-points, bands at 2 k-points, spin-polarised): 92 s to 1.9 min each on 16 vCPUs.", "PBEsol+U single point, with its SCF unconverged (12 atoms, 16 k-points, spin-polarised): 51 s on 4 vCPUs (Intel Xeon).", "PBEsol+U single point, 6 runs (12 atoms, 16 k-points, spin-polarised): 15 to 51 s each on 4 vCPUs (Intel Xeon), summing to 3.1 min.", "PBEsol+U search for the lowest filling of the orbitals (12 atoms, 16 k-points, spin-polarised, light settings): 2.0 min on 4 vCPUs (Intel Xeon).", "Together these used 78 vCPU-minutes."]}}